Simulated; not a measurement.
{"formula": "BaLa2ZnS5", "space_group": "I4/mcm", "property": "large polarons", "method": {"name": "r²SCAN, by Fröhlich's model and Feynman's solution of it, from the band masses, the Born charges and the vibrations at Γ", "program": "dft", "known_error": "In our tests on six simple semiconductors and halides, the electrons' coupling lay within 20% of the value that follows from measurements in five (listed by Devreese, arXiv:cond-mat/0004497) and was half of it in CuCl (whose measured phonon we took from memory), and holes, edges of d or f bands and compounds of Pb, Bi or Po weren't tested."}, "notes": ["Masses are in electron masses, at the polar phonons' energy from each band edge, and α is the Fröhlich coupling. The model leaves out short-range forces, which can trap a carrier whatever its α.", "Here k is in the reciprocal vectors of the cell that is given.", "The remaining notes are on the crystal's structure and ground state.", "The gap in r²SCAN is typically 20 to 30% too narrow, by our tests."], "values": {"electron_frohlich_coupling": 1.77, "electron_polaron_binding_meV": 57, "electron_polaron_mass_m_e": 0.77, "hole_frohlich_coupling": null, "hole_polaron_binding_meV": null, "hole_polaron_mass_m_e": null, "mean_longitudinal_polar_phonon_meV": 32}, "structure": {"cell": {"a": 8.009, "c": 13.671}, "sites": [["Ba", "4a", 0, 0, 0.25], ["La", "8h", 0.1632, 0.6632, 0], ["Zn", "4b", 0, 0.5, 0.25], ["S", "4c", 0, 0, 0], ["S", "16l", 0.1495, 0.6495, 0.3633]], "relaxed_in": "r²SCAN", "starting_structure": "a measured one from the Crystallography Open Database"}, "ground_state": {"method": "r²SCAN", "program": "dft", "energy_above_hull_meV_per_atom": 0, "magnetic_order": "none"}, "notes_on_the_results": {"notes": ["ε∞ is 6.25 and ε₀ is 21.1, and 1/ε∞ − 1/ε₀, as a mean over directions, is 0.112. The longitudinal polar modes that screen most lie between 23 and 47 meV.", "Electrons, at the zone-boundary point k = (0, 0, 1): the conductivity mass is 0.54, and α uses ⟨√m⟩² = 0.56. Summed over the polar modes, α is 1.77, and with a mean phonon of 32 meV the length √(ħ/2mω) is 14.6 Å. The polaron is bound by 57.5 meV, and its mass is 0.77.", "Holes, at the zone-boundary point k = (0, 0, 1): the conductivity mass is 0.77, and α uses ⟨√m⟩² = 0.77. Summed over the polar modes, α is 2.07, and with a mean phonon of 32 meV the length √(ħ/2mω) is 12.4 Å. The polaron is bound by 67.7 meV, and its mass is 1.1. None of these numbers for the holes counts as a value, since in r²SCAN another valley at Γ, or a flat stretch of the band, lies within 0.05 eV of their edge, and the model leaves that out."]}, "run_times": {"this_property": ["r²SCAN DFPT Γ-point phonons, permittivity and Born charges with their ground state (18 atoms, 32 k-points, 32-point k-mesh for the density and further k-points of its own for the field's response): 43 s on 16 vCPUs (AMD EPYC).", "r²SCAN single point with band energies (18 atoms, 3×3×3 k-mesh, bands at 49 k-points): 12 s on 16 vCPUs (AMD EPYC).", "r²SCAN single point with band energies, 2 runs (18 atoms, 3×3×3 k-mesh, bands at 3 k-points): 10 s each on 4 vCPUs (AMD EPYC).", "Together these used 16 vCPU-minutes."]}}